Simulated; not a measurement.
{"formula": "Hf3Al3N", "space_group": "Fd-3m", "property": "dilute substitutional solute", "of": {"solute": "Ag"}, "method": {"name": "r²SCAN supercell, relaxed in a fixed cell and corrected for its strain", "program": "dft", "known_error": "In pure non-magnetic metals, plain r²SCAN missed 22 measured heats of solution by 0.13 eV on average and up to 0.5, 32 changes of volume by 0.6 Å³ and up to 3.8, with transition metals' the worst, and 18 bindings with a vacancy by 0.07 eV and up to 0.2, and all three heats at saturation were 0.3 to 0.7 eV too high; no compound was checked."}, "notes": ["One atom of Ag took the place of one of Al or Hf or N in a supercell of 56 atoms that repeats every 8.6 Å, and the atoms were relaxed in the fixed cell. Each of four unlike sites was calculated.", "An element's sites are numbered in the order in which the structure lists them.", "The values leave out spin–orbit coupling."], "caution": "Some of these results are doubtful; see the notes after them.", "structure": {"origin_choice": 2, "cell": {"a": 12.12}, "sites": [["Hf", "48f", 0.4406, 0.125, 0.125], ["Al", "16c", 0, 0, 0], ["Al", "32e", 0.2105, 0.2105, 0.2105], ["N", "16d", 0.5, 0.5, 0.5]], "relaxed_in": "r²SCAN", "starting_structure": "a calculated one from the Alexandria database"}, "values": {"replaces": "Al", "site": ["Al", "16c", 0, 0, 0], "heat_of_solution_from_its_element_eV": -0.46, "chemical_potential_of_the_replaced_atom_for_that_heat_from_its_element_eV": -0.55, "heat_of_solution_at_saturation_eV": -0.46, "change_of_volume_Å3_per_solute_atom": 1.2}, "ground_state": {"method": "r²SCAN", "program": "dft", "energy_above_hull_meV_per_atom": 37, "magnetic_order": "none"}, "notes_on_the_results": {"notes": ["Its heat of solution on Al1 is −0.46 eV, counted from fcc Ag (space group Fm-3m), so dissolving it gives off heat. By these energies the host lies above a mixture of other phases, and so can't grow in equilibrium. The conditions that those would set stand in for its growth, with a chemical potential, counted from the element at 0 K, of −0.55 eV for Al. The heat would be −0.28 eV on Al2, 2.71 eV on Hf and 3.82 eV on N. None of the compounds of Ag that were calculated would form first in that growth, so the heat at saturation is the same. With little or no cost even then, it may dissolve far beyond the dilute limit, or form a compound that isn't listed. The host lies 37 meV per atom above its competing phases of other formulas, and is taken as level with them for the chemical potentials, which is a convention: setting them by the host and some of those phases could move a heat by many times that much.", "With the Ag on Al1, relaxing moves the nearest atoms: 6 Al by 0.02 Å inwards; 6 Hf by 0.04 Å outwards. The Ag stays on the site, and as nearest neighbours has 6 Al at 2.62 Å and 6 Hf at 3.19 Å. By the cell's stress and the host's bulk modulus, each atom of Ag would swell the crystal by 1.2 Å³, or 7% of a mean atom's volume. The Ag has next to no moment.", "On Al2 the Ag would change the volume by +1.2 Å³, and has 6 Al at 2.60 to 2.83 Å and 6 Hf at 2.96 to 3.20 Å. On Hf it would change the volume by −0.6 Å³, and has 2 N at 2.54 Å and 6 Al at 2.84 to 2.97 Å. On N it would change the volume by +21.6 Å³, ends 1.05 Å off the site, and has 3 Hf at 2.45 Å.", "No site between the atoms was calculated. Each cell was relaxed again after the Ag had been pushed 0.3 Å off its place, so that no symmetry could hold it. That lowered the cell's energy by 0.26 eV for the lone Ag on N, and the results above are for that form. A lower form may still have been missed. Zero-point motion and the entropy of vibrations are left out."]}, "run_times": {"this_property": ["Choice of a supercell: 3 s on 16 vCPUs (Intel Xeon).", "r²SCAN single point (28 atoms, 400 k-points): 3.5 min on 4 vCPUs (Intel Xeon Platinum 8175M).", "r²SCAN single point, 12 runs: from 29 s (28 atoms, 400 k-points) to 3.6 min (56 atoms, 200 k-points) on 16 vCPUs, summing to 21 min.", "r²SCAN relaxation in a fixed cell, 13 runs (56 atoms, 25 k-points): from 24 s (4 steps) to 2.3 min (9 steps) on 16 vCPUs (AMD EPYC), summing to 14 min.", "Together these used 9.6 vCPU-hours.", "Its runs, timed or not, include those on the perfect crystal, but not any shared ones behind its elements' energies and its competing phases."]}}